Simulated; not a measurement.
{"formula": "Sr2CuAgP2", "space_group": "P-6m2", "property": "relaxed structure and formation energy", "method": {"name": "r²SCAN", "program": "dft", "known_error": "On compounds other than oxides and halides in our tests, it missed measured formation enthalpies by 0.06 eV per atom and volumes by 1.6% on average. Its competing phases and elements may have used any of our builds. Put on one zero, their energies agreed within 0.13 meV per atom in nine of ten, but about one magnetic run in fifty ended in another state."}, "notes": ["A learned potential took the relaxation's first steps, and DFT finished it. No distortion of lower symmetry was looked for, except any that an order of spins or orbitals brings, so the crystal may be unstable against one.", "The hull is built from a list of measured and predicted phases of these elements, in the same method. Most of those were relaxed by a learned potential and then loosely by DFT, which in a few left the potential's cell as it was.", "In our tests the cohesive energies of 22 transition metals missed by 0.4 eV per atom on average, and a compound carries its elements' errors in proportion.", "A label such as P1 counts that element's sites, in the structure's order.", "The formation energy is relative to fcc Sr (ferromagnetic in r²SCAN, unlike the real metal; the moments lower that metal by about 8 meV per Sr atom), fcc Cu, fcc Ag and black P (measured enthalpies usually start from red P or else from white P, which lies higher).", "Our list of phases has no other structure of this formula, so none was compared."], "caution": "Some of these results are doubtful; see the notes after them.", "structure": {"cell": {"a": 4.272, "c": 8.394}, "sites": [["Sr", "2g", 0, 0, 0.247], ["Cu", "1c", "1/3", "2/3", 0], ["Ag", "1f", "2/3", "1/3", 0.5], ["P", "1d", "1/3", "2/3", 0.5], ["P", "1e", "2/3", "1/3", 0]], "relaxed_in": "r²SCAN", "before_relaxation": {"source": "a calculated one from the Open Quantum Materials Database", "space_group": "P-6m2", "cell": {"a": 4.282, "c": 8.447}, "sites": [["Sr", "2g", 0, 0, 0.2465], ["Cu", "1c", "1/3", "2/3", 0], ["Ag", "1f", "2/3", "1/3", 0.5], ["P", "1d", "1/3", "2/3", 0.5], ["P", "1e", "2/3", "1/3", 0]]}}, "values": {"formation_energy_eV_per_atom": -0.894, "energy_above_hull_meV_per_atom": 30, "cohesive_energy_eV_per_atom": 3.75, "band_gap_eV": 0.25, "gap_is_direct": false, "least_direct_gap_eV": 0.69, "density_g_per_cm3": 5.11, "volume_Å3_per_atom": 22.11, "magnetic_order": "none", "dimensions_of_bonding": 3, "is_polar": false, "nearest_neighbours_Å": {"Ag–P": 2.47, "Cu–P": 2.47, "Sr–P": 3.22}, "neighbours": {"Sr": "6 P (3 at 3.22 and 3 at 3.26 Å), 3 Cu at 3.22 Å and 3 Ag at 3.26 Å [SrP₆ octahedron, angles 82 to 97°]", "Cu": "3 P at 2.47 Å [CuP₃ trigonal plane]", "Ag": "3 P at 2.47 Å [AgP₃ trigonal plane]", "P1": "3 Ag at 2.47 Å and 6 Sr at 3.26 Å", "P2": "3 Cu at 2.47 Å and 6 Sr at 3.22 Å"}, "lowest_mixture_of_other_formulas": [{"formula": "SrAgP", "space_group": "P6_3/mmc", "share_of_atoms": 0.5, "formation_energy_eV_per_atom": -0.89, "structure_is_from": "the Materials Project"}, {"formula": "SrCuP", "space_group": "P6_3/mmc", "share_of_atoms": 0.5, "formation_energy_eV_per_atom": -0.958, "structure_is_from": "the Materials Project"}], "energy_above_that_mixture_meV_per_atom": 30}, "notes_on_the_results": {"notes": ["With a gap as narrow as this crystal's, r²SCAN can put the wrong valley lowest, as it does in Ge.", "Through its 6 P, Sr shares faces with 2 Sr, edges with 6 Sr, 3 Cu and 3 Ag, and corners with 12 Sr (Sr–P–Sr 135°), 3 Cu and 3 Ag. Through its 3 P, Cu shares edges with 6 Sr, and corners with 6 Sr and 6 Cu (Cu–P–Cu 120°). Through its 3 P, Ag shares edges with 6 Sr, and corners with 6 Sr and 6 Ag (Ag–P–Ag 120°).", "No moments survive from a start with parallel spins.", "The band gap is indirect, from Γ to a point near k = (0.5, 0, 0.14). The least direct gap lies at Γ. Here k is in the reciprocal axes of the conventional cell.", "In r²SCAN, a gap as narrow as this crystal's is often half the real one, or less."]}, "run_times": {"relaxation_and_ground_state": ["The learned potential PET-MAD, first guess at the structure, which DFT may not use (6 atoms): 15 s on 4 vCPUs (AMD EPYC).", "r²SCAN single point, 5 runs (6 atoms): from 9 s (108 k-points, light settings) to 14 s (108 k-points, spin-polarised, light settings) on 4 vCPUs (Intel Xeon), summing to 62 s.", "r²SCAN relaxation (6 atoms, 196 k-points, 4 steps): 18 s on 4 vCPUs (Intel Xeon).", "r²SCAN single point with band energies, 2 runs (6 atoms, 256 k-points): 22 s (bands at 26 k-points) and 28 s (bands at 109 k-points) on 4 vCPUs (Intel Xeon).", "Together these used 9.7 vCPU-minutes."]}}